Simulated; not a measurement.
{"formula": "GaAl2", "space_group": "Pnma", "property": "plasma frequency and Fermi velocity", "method": {"name": "r²SCAN", "program": "The DFT code and BoltzTraP2 26.3.1", "known_error": "In our tests on 28 metals, its plasma frequencies missed the measured ones by 13% in the median and were mostly too high, most of all in the magnets Fe and FeSn, at 1.7 and 2.6 times the measured."}, "notes": ["The sums over the Fermi surface are at 300 K, without spin–orbit coupling. The plasma frequency is Drude's, unscreened. All electrons are taken to have one mean free path λ, which isn't calculated. Correlations that make electrons heavier are left out."], "caution": "Some of these results are doubtful; see the notes after them.", "values": {"plasma_frequency_eV": 10.88, "rms_fermi_velocity_1e5_m_per_s": 14.2, "resistivity_times_mean_free_path_1e-16_ohm_m2": 6.22, "lowest_plasma_frequency_eV": 10.58, "highest_plasma_frequency_eV": 11.16, "resistivity_times_mean_free_path_along_best_axis_1e-16_ohm_m2": 5.97, "resistivity_times_mean_free_path_along_worst_axis_1e-16_ohm_m2": 6.51}, "structure": {"cell": {"a": 5.765, "b": 3.914, "c": 8.65}, "sites": [["Ga", "4c", 0.13, 0.25, 0.0893], ["Al", "4c", 0.12, 0.25, 0.7497], ["Al", "4c", 0.1306, 0.25, 0.4203]], "relaxed_in": "r²SCAN", "starting_structure": "a calculated one from the Alexandria database"}, "ground_state": {"method": "r²SCAN", "program": "dft", "energy_above_hull_meV_per_atom": 66, "magnetic_order": "none"}, "notes_on_the_results": {"notes": ["The plasma frequency is 11.16 eV along a, 10.89 along b and 10.58 along c, with a root mean square of 10.88. On their own k-mesh, these sums have 0.37 states per eV and atom at the Fermi level.", "The resistivity times λ is 5.97 × 10⁻¹⁶ Ω m² along a, 6.20 along b and 6.51 along c, with a harmonic mean of 6.22.", "A check of the slopes at some points suggests that the interpolation makes the plasma frequency about 5% too low."]}, "run_times": {"this_property": ["r²SCAN single point with band energies, 16 runs (12 atoms, 240 k-points): from 7 s (bands at 75 k-points) to 31 s (bands at 1,799 k-points) on 16 vCPUs (AMD EPYC), summing to 4.9 min.", "BoltzTraP2, band interpolation and Boltzmann transport, 4 runs (12 atoms): from 16 s (9 bands, 75 irreducible k-points) to 22 s (10 bands, 1,224 irreducible k-points) on 4 vCPUs (AMD EPYC), summing to 79 s.", "BoltzTraP2, band interpolation and Boltzmann transport, 2 runs (12 atoms, 10 bands): 55 s (3,264 irreducible k-points) and 4.9 min (8,993 irreducible k-points) on 32 vCPUs (AMD EPYC).", "Together these used 4.5 vCPU-hours."]}}